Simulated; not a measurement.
{"formula": "Sn2GeTe3", "space_group": "Immm", "property": "Mössbauer parameters", "of": {"nucleus": "119Sn"}, "method": {"name": "r²SCAN+rVV10", "program": "dft", "known_error": "These runs use's own PAW data, which differ from the ground state's."}, "notes": ["The parameters are for atoms at rest. Velocities are for the γ ray of 23.87 keV. The splitting has the sign of eQVzz, for the excited level's tabulated quadrupole moment Q of −132 mb (Stone, IAEA, INDC(NDS)-0833, 2021).", "The isomer shift is against CaSnO₃ or SnO₂, from the density at the nucleus by a straight line that is fitted to the measured shifts of 27 sites. How well it ranks similar crystals hasn't been tested.", "Spin–orbit coupling is left out, which can move the gradients at and beside Sn and Te. In our tests it moved some heavy elements' by next to nothing, and Bi's in Bi₂Se₃ by over half."], "caution": "The crystal's structure or ground state is in some doubt; see the notes after the results.", "structure": {"cell": {"a": 4.378, "b": 6.218, "c": 13.176}, "sites": [["Sn", "4i", 0, 0, 0.3311], ["Ge", "2a", 0, 0, 0], ["Te", "2d", 0.5, 0, 0.5], ["Te", "4j", 0.5, 0, 0.1566]], "relaxed_in": "r²SCAN+rVV10", "starting_structure": "a calculated one from the Alexandria database"}, "values": {"sites": {"Sn": {"isomer_shift_mm_per_s": 3.45, "quadrupole_splitting_mm_per_s": 0.08, "Vzz_1e21_V_per_m2": -1.02, "asymmetry": 0.04, "Vzz_axis": "along b (towards a neighbouring Te)"}}}, "ground_state": {"method": "r²SCAN+rVV10", "program": "dft", "energy_above_hull_meV_per_atom": 29, "magnetic_order": "none"}, "notes_on_the_results": {"notes": ["By Löwdin's projections in the DFT code, Sn's valence shell holds 1.86 s and 1.99 p electrons, of which the p orbital along the axis of Vzz holds 0.67 electrons, and the two across it 0.66 each on average. These counts move charge from anions to cations, so they compare only between sites with like neighbours, and to about 0.03 electron. In our tests an imbalance of under 0.2 electron followed the gradient poorly. In a few test crystals an s electron was worth about +3.6 mm/s of shift, and a p electron −0.4.", "The remaining notes are on the crystal's structure and ground state.", "Another structure of this formula, one from the Materials Project in space group P-3m1, lies 8 meV per atom below the crystal.", "The ground state's bands, in r²SCAN+rVV10, touch or overlap only slightly, and that functional can close a real gap."]}, "run_times": {"this_property": ["r²SCAN+rVV10 single point with electric field gradients (6 atoms, 2,560 k-points): 2.5 min on 4 vCPUs (Intel Xeon).", "r²SCAN+rVV10 single point with electric field gradients on a coarser k-mesh as a check (6 atoms, 1,080 k-points): 38 s on 4 vCPUs (Intel Xeon).", "r²SCAN+rVV10 single point (6 atoms, 480 k-points): 31 s on 4 vCPUs (AMD EPYC).", "Together these used 14 vCPU-minutes."]}}